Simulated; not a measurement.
{"series": "Loss of NMe2 from M(NH2)2(NMe2) as a radical, in the gas", "what_changes": "the central atom, M", "about": "These values are gathered from the members' own records, and the series may have further members that aren't given here. A pair of members is compared in the methods that have both. The methods disagree on it if two put it in opposite orders, each by more than any stated margin, and it's otherwise too close to tell if one is within that margin. Signs are counted likewise. A percentage is null where the mean size is within the margin. Agreement between methods doesn't show that they're right.", "quantities": [{"quantity": "the reaction's enthalpy at 298 K, in kJ/mol", "methods_and_checks": ["Single points, in Gaussian bases, on PBE0-D3(BJ) structures, with shared vibrational and spin–orbit terms. CCSD(T) is in a triple-zeta basis, with MP2's correction to quadruple zeta. A member may never have been made. The check that follows covers only the members that are marked as within it. On 36 measured main-group bond enthalpies (nearly all to H, halogens or alkyls, and none of them to Ga or In), ωB97M-V is off by a mean of 10 kJ/mol (3.1%), and passes the marks that were set beforehand."], "members": [{"member": "B(NH2)2(NMe2)", "ωB97M-V": 472.1, "PBE0-D3(BJ)": 447.2, "r²SCAN-D4": 427.3, "ωB97M(2)": 472.6, "CCSD(T)": 468.9}, {"member": "Al(NH2)2(NMe2)", "ωB97M-V": 395.5, "PBE0-D3(BJ)": 363.9, "r²SCAN-D4": 354.8, "ωB97M(2)": 388.8, "CCSD(T)": 389.7}, {"member": "Ga(NH2)2(NMe2)", "ωB97M-V": 313.9, "PBE0-D3(BJ)": 300.1, "r²SCAN-D4": 285.8, "ωB97M(2)": 323.0, "CCSD(T)": 326.9}, {"member": "In(NH2)2(NMe2)", "ωB97M-V": 239.0, "PBE0-D3(BJ)": 221.1, "r²SCAN-D4": 204.1, "ωB97M(2)": 245.8, "CCSD(T)": 244.9}], "agreement": {"margin": 4.0, "all methods": {"on_each_member's_sign": {"agree": 4, "disagree": 0}, "on_each_pair's_order": {"agree": 6, "disagree": 0}}, "PBE0-D3(BJ) against ωB97M-V": {"on_each_member's_sign": {"agree": 4, "disagree": 0}, "on_each_pair's_order": {"agree": 6, "disagree": 0}, "mean_difference": -22.1, "mean_absolute_difference_as_percent_of_the_mean_size": 6.2, "mean_absolute_difference_in_changes_between_members_as_percent_of_their_mean_size": 7.7}, "r²SCAN-D4 against ωB97M-V": {"on_each_member's_sign": {"agree": 4, "disagree": 0}, "on_each_pair's_order": {"agree": 6, "disagree": 0}, "mean_difference": -37.1, "mean_absolute_difference_as_percent_of_the_mean_size": 10.5, "mean_absolute_difference_in_changes_between_members_as_percent_of_their_mean_size": 7.2}, "ωB97M(2) against ωB97M-V": {"on_each_member's_sign": {"agree": 4, "disagree": 0}, "on_each_pair's_order": {"agree": 6, "disagree": 0}, "mean_difference": 2.43, "mean_absolute_difference_as_percent_of_the_mean_size": 1.6, "mean_absolute_difference_in_changes_between_members_as_percent_of_their_mean_size": 6.9}, "CCSD(T) against ωB97M-V": {"on_each_member's_sign": {"agree": 4, "disagree": 0}, "on_each_pair's_order": {"agree": 6, "disagree": 0}, "mean_difference": 2.47, "mean_absolute_difference_as_percent_of_the_mean_size": 2.0, "mean_absolute_difference_in_changes_between_members_as_percent_of_their_mean_size": 8.4}}}, {"quantity": "the length of the bond that breaks, in Å", "methods_and_checks": ["Relaxed in PBE0-D3(BJ), in the DFT code. On 33 measured gas-phase bond lengths, PBE0-D3(BJ) is off by a mean of 0.009 Å (0.5%), and passes the marks that were set beforehand."], "members": [{"member": "B(NH2)2(NMe2)", "PBE0-D3(BJ)": 1.428}, {"member": "Al(NH2)2(NMe2)", "PBE0-D3(BJ)": 1.775}, {"member": "Ga(NH2)2(NMe2)", "PBE0-D3(BJ)": 1.81}, {"member": "In(NH2)2(NMe2)", "PBE0-D3(BJ)": 2.014}]}]}